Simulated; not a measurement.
{"formula": "FeSe", "space_group": "P2/c", "property": "refractive index and optical absorption", "method": {"name": "r²SCAN+rVV10 by independent particles, moved to HSE06's gap, without excitons, local fields, phonons or spin–orbit coupling", "program": "dft", "known_error": "Our tests don't cover a spectrum that fails its checks."}, "notes": ["HSE06 can open a false gap in a magnetic chalcogenide, pnictide or intermetallic compound of V, Cr, Fe, Co or Ni that is really a metal, or make a real gap far too wide: in one of our tests three times the measured one.", "The remaining notes are on the crystal's structure and ground state.", "r²SCAN's large moments can open a gap in a chalcogenide or pnictide of Fe, Co or Ni that is really a metal, as FeSe is, though a real gap may also be over twice as wide.", "r²SCAN+rVV10 can choose the wrong magnetic order, or give one to a crystal that really has none."], "caution": "Some of these results are doubtful; see the notes after them.", "values": {"refractive_index_at_589_nm": null, "onset_of_direct_absorption_at_1_per_μm_eV": null}, "structure": {"cell": {"a": 6.856, "b": 3.92, "c": 6.525, "beta": 106.43}, "sites": [["Fe", "4g", 0.1151, 0.2302, 0.1269], ["Se", "4g", 0.2644, 0.2699, 0.5151]], "relaxed_in": "r²SCAN+rVV10", "starting_structure": "a calculated one from the Alexandria database"}, "ground_state": {"method": "r²SCAN+rVV10", "program": "dft", "energy_above_hull_meV_per_atom": 27, "magnetic_order": "antiferromagnetic"}, "notes_on_the_results": {"notes": ["The unshifted direct gap is under 0.15 eV. The dipoles grow as one over that gap, and a shift doesn't shrink them, so the absorption near the edge can be far too high. So none of the figures in these notes is given as a value.", "Optical spectrum by independent particles, in the DFT code with r²SCAN+rVV10, without excitons, local fields, phonons or spin–orbit coupling. Every transition is moved up by 1.05 eV, which makes the least direct gap 1.19 eV, as in HSE06. The band gap in HSE06 is 1.01 eV, and without phonons nothing is absorbed between the two.", "The transition across r²SCAN+rVV10's least direct gap is weak: its Kane energy 2|p|²/m is 0.08 eV, as a mean over polarisations. No transition at that point up to 3.0 eV higher has a mean Kane energy of 1 eV. But absorption is strong just above that gap, from transitions at other k-points, so this one doesn't describe the edge, which is given no Kane energy.", "Averaged over polarisations, absorption reaches 1 per μm (10⁴ cm⁻¹) at 1.19 eV, which is 0.19 eV above the band gap of 1.01 eV, and 10 per μm at 1.21 eV. At 589 nm (2.10 eV) it is 15 per μm.", "The polarisations' onsets lie close together: their spread, from where one reaches 1 per μm to where all do, is 0.05 eV.", "Up to 8 eV, the mean ε₂, smoothed by 0.1 eV, has peaks of 6.0 at 1.4 eV and 14 at 3.2 eV.", "With the ions held, the mean permittivity is 10.78 in the static limit, for a long-wave index of 3.28 and a birefringence of 0.862. At 589 nm the mean refractive index is 3.77 (3.28 nearly perpendicular to the bc plane, 3.89 along b and 4.08 at 6° from c), with a birefringence of 0.796. That photon's energy lies above the direct gap, so the index there is the real part of a complex one, and can change fast with the wavelength. The mean index rises by 0.1904 from 656 to 486 nm, for an Abbe number of 14.5, which doesn't count, since the crystal absorbs at or near those wavelengths.", "Sunlight (AM1.5G) offers 47.8 mA/cm² above the band gap of 1.01 eV, of which a film 500 nm thick on a mirror, with no reflection at its front, absorbs 40.2 by direct transitions. With only the radiative loss of a perfect absorber with that gap, the film's efficiency would be 26.4%.", "The shift exceeds the gap that it corrects, so the strength of the absorption near the edge is uncertain. In a magnet one shift for all transitions is crude, and those within an ion's own shell, which colour many such crystals, are missing. Local fields would lower the index and the absorption most for light polarised perpendicular to its layers.", "The remaining notes are on the crystal's structure and ground state.", "The crystal's relaxation began in space group R-3m with 4 atoms in the primitive cell, and didn't keep that symmetry.", "The crystal lies 27 meV per atom above another structure of this formula, a measured one (COD 4002152) in space group P4/nmm."]}, "run_times": {"this_property": ["HSE06 single point with band energies (16 atoms, 30 k-points, bands at 8 k-points, spin-polarised): 1.9 min on 16 vCPUs (Intel Xeon).", "r²SCAN+rVV10 single point with independent-particle optics (16 atoms, 784 k-points, 232 bands, k·p interpolation between the k-points, spin-polarised): 3.1 min on 16 vCPUs (AMD EPYC).", "r²SCAN+rVV10 single point with independent-particle optics (16 atoms, 784 k-points, 1 k-point for the optics, 60 empty bands, spin-polarised): 5.0 min on 16 vCPUs (Intel Xeon).", "Together these used 2.7 vCPU-hours."]}}